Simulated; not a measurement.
{"title": "First ligand exchange, on hydroxylated rutile SnO₂(110), with 4.7 terminal OH and 4.7 bridging OH per nm²: SnBr₄ binds at O–H and loses Br as HBr", "sort": "first ligand exchange", "process": "Steps of this sort occur in a precursor's half-cycle of atomic layer deposition. These molecules and this surface are one of many combinations that were calculated for comparison, and need not be a working process.", "equation": "O–H* + SnBr₄ → O–SnBr₃* + HBr", "notation": "A star marks what is bound to the surface.", "surface": "hydroxylated rutile SnO₂(110), with 4.7 terminal OH and 4.7 bridging OH per nm²", "molecules": ["SnBr₄, tin tetrabromide", "HBr, hydrogen bromide"], "series": [{"series": "on several surfaces: SnBr₄ binds at X–H and loses Br as HBr", "what_changes": "the surface", "here": "hydroxylated rutile SnO₂(110), with 4.7 terminal OH and 4.7 bridging OH per nm²"}, {"series": "on hydroxylated rutile SnO₂(110), with 4.7 terminal OH and 4.7 bridging OH per nm²: SnL₄ binds at O–H and loses L as HL", "what_changes": "the ligand L", "here": "Br"}, {"series": "on hydroxylated rutile SnO₂(110), with 4.7 terminal OH and 4.7 bridging OH per nm²: SnBr₄ loses one Br after another, the first as it arrives from the gas", "what_changes": "the number of ligands already lost", "here": 0}], "method": {"slab": "The slab was cut from the bulk crystal, with 4 trilayers, of which the lowest 2 are held. Water was split on it, at places that were sought with the learned potential PET-MAD and ranked in r²SCAN+rVV10. Its back has the same ending, which is held too. The cell has r²SCAN+rVV10's own lattice constants. Binding on this face changes with the number of layers. On the bare slab, split water is bound about 0.1 eV (6%) more weakly than with five or six. For this record DFT relaxed all but the 90 held atoms of the slab's 180 (Sn₄₈H₂₄O₁₀₈), in a periodic cell of 11.71 by 11.71 Å at 70° (1.29 nm²) that is 32.5 Å high.", "dft": "Plane-wave PAW DFT in our DFT code, with a cutoff of 540 eV (around which the plane waves fade out), the Γ point alone, Gaussian smearing of 0.01 eV and a dipole correction. Each gas is one molecule in a box, at the same cutoff. Structures were converged on r²SCAN+rVV10's own forces, to 0.03 eV/Å unless a doubt says otherwise, by our optimiser, in which a learned potential only chooses the next point. Each energy is then a single point with a search for lower electronic states, magnetic ones included. The values in HSE06-D3(BJ), rev-vdW-DF2 and RPBE are such single points on r²SCAN+rVV10's structures, and not those methods' own minima or saddles. RPBE has no dispersion term, so can put a state that dispersion binds, as it does a large adsorbed molecule, far too high.", "search": "Paths were searched with the potential PET-MAD (PET-MAD-S 1.6, learned from r²SCAN without spin), with D3(BJ) added. From 28 choices of reacting atoms it relaxed 213 poses with the bonds half made, tried to climb from 39 of them to saddles, and drove the bonds from 20 other starts, and found 14 paths, repeats included. The choices were of these sorts: at an OH bonded to one Sn, with that group's own hydrogen; at an OH bonded to two Sn, with that group's own hydrogen; at an OH bonded to two Sn, with the proton of a neighbour, an OH bonded to one Sn; at an OH bonded to one Sn, with the proton of a neighbour, an OH bonded to one Sn; at an OH bonded to one Sn, with the proton of a neighbour, an OH bonded to two Sn; at an OH bonded to two Sn, with the proton of a neighbour, an OH bonded to two Sn; at an OH bonded to two Sn, with that group's own hydrogen, from a start that also touches an OH bonded to one Sn; at an OH bonded to one Sn, with that group's own hydrogen, from a start that also touches an OH bonded to two Sn; and 3 more. A second learned potential made 163 further searches for saddles and relaxed 200 poses of the adsorbed gas. 6 of the lowest paths were then tried in DFT. The record gives one that runs downhill from the gas if there is one, and otherwise the lowest, preferring those without side reactions. Each saddle has a negative curvature in DFT, and was followed down on both sides. A lower path, or another reaction altogether, may exist. Any barrier between the gas and the path's start wasn't searched for in DFT.", "zero_point_terms": "They are harmonic, from the vibrations of 11 atoms at and around the reacting bonds, with all the others held. Each is for r²SCAN+rVV10's own states, and needn't suit a method whose value is between others.", "warnings": "The optimiser's points go through the program's interface for dynamics, which can warn of a trajectory's energy whenever the search jumps to an unrelated structure. A real change of electronic state at a given structure shows against its single point, and is then listed as a doubt."}, "known_errors": ["This sort of step missed our check against measurements. Against 4 measured apparent activation energies, of silanes with silica's OH and of water with Al–CH₃, with zero-point terms added, r²SCAN+rVV10 was off by 0.27 eV on average (31% of their mean size), and too low in 2. On the same structures the error was 0.26 eV (30%) in HSE06-D3(BJ), 0.28 eV (33%) in rev-vdW-DF2, 0.48 eV (56%) in RPBE. Of 5 differences over 0.3 eV between those cases, r²SCAN+rVV10 had the right sign in 3, and was off by 0.45 eV (55%) on average. One reference was measured in supercritical CO₂, and one is our slope through two measured rates. No barrier of a metal precursor, or on a nitride, was checked. As a rough test of energies, one molecule's ligand exchanges in r²SCAN+rVV10 released this share of a whole cycle's measured heat, which includes the film's condensation: 72% for Al₂O₃.", "In 97 random steps of this kind, searched with one potential, a second search with twice the tries found a path more than 0.1 eV lower, or one with no barrier, in 16, where barriers averaged 0.9 eV. Three slower ones hadn't ended, and neither search can find a mechanism that wasn't among its routes.", "On our structures, mostly of non-metals, VASP's single points repeated 133 of r²SCAN+rVV10's barriers to 0.008 eV on average (1% of their mean size), and 159 reaction energies to 0.012 eV (1%). A finer k-mesh moved such values by under 0.01 eV on average (under 1%), and by 0.17 eV at most.", "Energies are electronic ones, extrapolated to no smearing, with no zero-point, thermal or entropy terms and no spin–orbit coupling. They hold for this slab and coverage, and the slab's size wasn't varied for this case."], "doubts": ["Some of these results are doubtful; see the notes after them."], "reacting_bonds": {"site_and_mechanism": "at an OH bonded to one Sn, with that group's own hydrogen, from a start that also touches an O atom bonded to three Sn (as the search began, since a pair that it drew together doesn't meet on the path)", "bonds_to_form": ["H180–Br182", "Sn181–O171"], "bonds_to_break": ["O171–H180"], "pairs_that_the_search_drew_together": ["Sn181–O152"], "bonds_free_to_break_or_stay": ["Sn181–Br182"]}, "outcome": "One saddle was found on the path.", "values": [{"quantity": "barrier", "definition": "The energy of the saddle less that of the adsorbed complex. The path itself starts 0.13 eV above the latter, and no barrier between those two was calculated.", "eV": {"r²SCAN+rVV10": 1.34, "HSE06-D3(BJ)": 1.33, "rev-vdW-DF2": 1.1, "RPBE": 1.14}, "agreement": "The slab's 3 methods with dispersion span 0.24 eV, or 18% of r²SCAN+rVV10's value.", "zero_point_term_to_add_eV": {"r²SCAN+rVV10": -0.12}}, {"quantity": "saddle's energy from the gas", "definition": "The energy of the saddle less that of the reactants apart. It's negative where the saddle lies below the gas's level.", "eV": {"r²SCAN+rVV10": 0.55, "HSE06-D3(BJ)": 0.37, "rev-vdW-DF2": 0.73, "RPBE": 1.99}, "agreement": "The slab's 3 methods with dispersion agree on the sign, and span 0.36 eV, or 65% of r²SCAN+rVV10's value. RPBE, without dispersion, has the same sign as r²SCAN+rVV10.", "zero_point_term_to_add_eV": {"r²SCAN+rVV10": -0.1}}, {"quantity": "reverse barrier", "definition": "The energy of the saddle less that of the path's end.", "eV": {"r²SCAN+rVV10": 0.73, "HSE06-D3(BJ)": 0.74, "rev-vdW-DF2": 0.61, "RPBE": 0.83}, "agreement": "The slab's 3 methods with dispersion span 0.13 eV, or 18% of r²SCAN+rVV10's value.", "zero_point_term_to_add_eV": {"r²SCAN+rVV10": 0.0}}, {"quantity": "largest rise", "definition": "Each method's own largest rise from one state to a later one, between the reactants and the products, among the states that it calculated. In r²SCAN+rVV10 it's from the adsorbed complex to the saddle.", "eV": {"r²SCAN+rVV10": 1.34, "HSE06-D3(BJ)": 1.33, "rev-vdW-DF2": 1.1, "RPBE": 1.99}, "agreement": "The slab's 3 methods with dispersion span 0.24 eV, or 18% of r²SCAN+rVV10's value.", "zero_point_term_to_add_eV": {"r²SCAN+rVV10": -0.12}}, {"quantity": "adsorption energy", "definition": "The energy of the adsorbed complex less that of the reactants apart. It's negative where the gas binds, before it reacts. Only places near the reacting sites were searched.", "eV": {"r²SCAN+rVV10": -0.8, "HSE06-D3(BJ)": -0.96, "rev-vdW-DF2": -0.37, "RPBE": 0.86}, "agreement": "The slab's 3 methods with dispersion agree on the sign, and span 0.59 eV, or 74% of r²SCAN+rVV10's value. RPBE, without dispersion, has the opposite sign to r²SCAN+rVV10.", "zero_point_term_to_add_eV": {"r²SCAN+rVV10": 0.02}}, {"quantity": "reaction energy", "definition": "The energy of the products apart less that of the reactants apart. It's negative where the step releases energy. The surface after was relaxed from this path's end, and may not be in its lowest form.", "eV": {"r²SCAN+rVV10": 0.17, "HSE06-D3(BJ)": 0.04, "rev-vdW-DF2": 0.37, "RPBE": 1.1}, "agreement": "The slab's 3 methods with dispersion agree on the sign, and span 0.33 eV, or 194% of r²SCAN+rVV10's value. RPBE, without dispersion, has the same sign as r²SCAN+rVV10.", "zero_point_term_to_add_eV": {"r²SCAN+rVV10": -0.14}}, {"quantity": "reaction energy before anything leaves", "definition": "The energy of the path's end less that of the reactants apart.", "eV": {"r²SCAN+rVV10": -0.18, "HSE06-D3(BJ)": -0.38, "rev-vdW-DF2": 0.12, "RPBE": 1.17}, "agreement": "The slab's 3 methods with dispersion disagree on the sign, and span 0.50 eV, or 278% of r²SCAN+rVV10's value. RPBE, without dispersion, has the opposite sign to r²SCAN+rVV10.", "zero_point_term_to_add_eV": {"r²SCAN+rVV10": -0.1}}, {"quantity": "desorption energy of what leaves", "definition": "The energy of the products apart less that of the path's end. It includes the surface's relaxation afterwards, and no barrier to it was searched for.", "eV": {"r²SCAN+rVV10": 0.35, "HSE06-D3(BJ)": 0.42, "rev-vdW-DF2": 0.25, "RPBE": -0.07}, "agreement": "The slab's 3 methods with dispersion agree on the sign, and span 0.17 eV, or 49% of r²SCAN+rVV10's value. RPBE, without dispersion, has the opposite sign to r²SCAN+rVV10.", "zero_point_term_to_add_eV": {"r²SCAN+rVV10": -0.04}}], "rate_constants": {"about": "log₁₀ of rates in s⁻¹ over one saddle at one site, by harmonic transition-state theory. Each takes its method's energies, and r²SCAN+rVV10's quantum vibrations of the atoms that the zero-point terms cover, with those under 50 cm⁻¹ raised to that. The spread is that of the methods with dispersion. It isn't the whole error, since tunnelling, other paths, anharmonic motion and the other atoms' entropy are left out. None is given where a barrier is too low for the theory, or from a molecule that the method binds by under 3kT. They haven't been checked against measurements, and aren't rates of growth or etching.", "tables": [{"of": "From the gas over the saddle. It's for a free site and an ideal gas at 1 Torr, and holds while adsorbed molecules mostly desorb again. None is given where they would mostly fill the site.", "rates": [{"celsius": 100, "log10_per_second": {"r²SCAN+rVV10": -6.7, "HSE06-D3(BJ)": -4.3, "rev-vdW-DF2": -9.2, "RPBE": -26.3}, "spread_in_decades": 4.9}, {"celsius": 200, "log10_per_second": {"r²SCAN+rVV10": -5.3, "HSE06-D3(BJ)": -3.4, "rev-vdW-DF2": -7.3, "RPBE": -20.7}, "spread_in_decades": 3.9}, {"celsius": 300, "log10_per_second": {"r²SCAN+rVV10": -4.3, "HSE06-D3(BJ)": -2.7, "rev-vdW-DF2": -5.9, "RPBE": -17.0}, "spread_in_decades": 3.2}, {"celsius": 400, "log10_per_second": {"r²SCAN+rVV10": -3.6, "HSE06-D3(BJ)": -2.3, "rev-vdW-DF2": -5.0, "RPBE": -14.4}, "spread_in_decades": 2.7}]}, {"of": "From the adsorbed complex over the saddle. The molecule can desorb instead, so this doesn't rank gases by how readily they react.", "rates": [{"celsius": 100, "log10_per_second": {"r²SCAN+rVV10": -3.5, "HSE06-D3(BJ)": -3.3, "rev-vdW-DF2": -0.2, "RPBE": null}, "spread_in_decades": 3.3}, {"celsius": 200, "log10_per_second": {"r²SCAN+rVV10": 0.1, "HSE06-D3(BJ)": 0.2, "rev-vdW-DF2": 2.6, "RPBE": null}, "spread_in_decades": 2.5}, {"celsius": 300, "log10_per_second": {"r²SCAN+rVV10": 2.4, "HSE06-D3(BJ)": 2.5, "rev-vdW-DF2": 4.5, "RPBE": null}, "spread_in_decades": 2.1}, {"celsius": 400, "log10_per_second": {"r²SCAN+rVV10": 4.0, "HSE06-D3(BJ)": 4.1, "rev-vdW-DF2": 5.8, "RPBE": null}, "spread_in_decades": 1.8}]}, {"of": "Backwards from the path's end over the saddle. The molecule can desorb instead, so this doesn't rank gases by how readily they react.", "rates": [{"celsius": 100, "log10_per_second": {"r²SCAN+rVV10": 2.5, "HSE06-D3(BJ)": 2.3, "rev-vdW-DF2": 4.0, "RPBE": null}, "spread_in_decades": 1.7}, {"celsius": 200, "log10_per_second": {"r²SCAN+rVV10": 4.6, "HSE06-D3(BJ)": 4.4, "rev-vdW-DF2": 5.8, "RPBE": null}, "spread_in_decades": 1.4}, {"celsius": 300, "log10_per_second": {"r²SCAN+rVV10": 5.9, "HSE06-D3(BJ)": 5.8, "rev-vdW-DF2": 6.9, "RPBE": null}, "spread_in_decades": 1.1}, {"celsius": 400, "log10_per_second": {"r²SCAN+rVV10": 6.9, "HSE06-D3(BJ)": 6.8, "rev-vdW-DF2": 7.7, "RPBE": null}, "spread_in_decades": 0.9}]}]}, "notes": ["A separate search over sites and conformers found no product of this equation alone that lies more than 0.05 eV below this path's."], "states": {"about": "All of these are r²SCAN+rVV10's, unless a key names another method. An atom's number is its place in the cell, and a bonded neighbour is any atom within about 1.3 times the sum of the covalent radii, which at a saddle can be a mere contact. Energies count from the surface before the step, with any arriving gas far away. An imaginary wavenumber is from DFT's curvature along a direction that the optimiser's model gave, so its size is a lower limit. Stiff vibrations are the harmonic ones above 1300 cm⁻¹, of the atoms around the reacting bonds alone. A slab's gap and edges are those of the whole thin slab at its k-points, surface states and underside included, so they aren't the material's own. Where a molecule has no bound empty level, its LUMO is a state of its box. The dipole is the whole cell's, and is positive where its positive end is on top.", "in_order": [{"state": "the surface before the step", "is": "a minimum", "lengths_Å": {"O171–H180": 0.97}, "stiff_vibrations_per_cm": [3735], "bonded_neighbours_Å": {"O152": "Sn149 2.05, Sn139 2.09, Sn140 2.09", "O171": "H180 0.97, Sn140 2.02", "H180": "O171 0.97"}, "bader_charges_e": {"O152": -1.31, "O171": -1.24, "H180": 0.59}, "gap_eV": {"r²SCAN+rVV10": 2.29, "HSE06-D3(BJ)": 3.39}, "band_edges_from_the_vacuum_eV": {"r²SCAN+rVV10": {"highest_filled": -7.49, "lowest_empty": -5.2}, "HSE06-D3(BJ)": {"highest_filled": -8.39, "lowest_empty": -5.0}}, "dipole_e_Å": -0.01}, {"state": "the arriving gas", "is": "a molecule of SnBr₄", "lengths_Å": {"Sn181–Br182": 2.45}, "bonded_neighbours_Å": {"Sn181": "Br183 2.45, Br184 2.45, Br185 2.45, Br182 2.45", "Br182": "Sn181 2.45"}, "bader_charges_e": {"Sn181": 1.76, "Br182": -0.44}, "homo_lumo_gap_eV": {"r²SCAN+rVV10": 3.82, "HSE06-D3(BJ)": 4.64}}, {"state": "the adsorbed complex", "is": "a minimum off the path, the lowest that was found with the gas whole, which may lie at another site", "energy_eV": -0.8, "lengths_Å": {"Sn181–Br182": 2.52, "Sn181–O171": 2.2, "Sn181–O169": 2.21}, "stiff_vibrations_per_cm": [3618], "bonded_neighbours_Å": {"O169": "H176 0.97, Sn139 2.07, Sn181 2.21", "O171": "H180 0.97, Sn140 2.08, Sn181 2.20", "Sn181": "O171 2.20, O169 2.21, Br182 2.52, Br183 2.53, Br184 2.58, Br185 2.68", "Br182": "Sn181 2.52"}, "bader_charges_e": {"O169": -1.26, "O171": -1.27, "Sn181": 2.04, "Br182": -0.5, "sum over the atoms from the gas": -0.04}, "gap_eV": {"r²SCAN+rVV10": 0.85, "HSE06-D3(BJ)": 1.54}, "dipole_e_Å": -0.87, "other_bonds_since_the_reactants": "O169–Sn181 formed"}, {"state": "the path's start", "is": "a minimum", "energy_eV": -0.66, "lengths_Å": {"H180–Br182": 3.2, "Sn181–O171": 2.21, "O171–H180": 0.99, "Sn181–O152": 4.48, "Sn181–Br182": 2.55}}, {"state": "the saddle", "is": "a saddle", "energy_eV": 0.55, "lengths_Å": {"H180–Br182": 1.48, "Sn181–O171": 1.95, "O171–H180": 1.82, "Sn181–O152": 3.86, "Sn181–Br182": 3.92}, "angles_deg": {"O171–H180–Br182": 168, "Sn181–Br182–H180": 33, "H180–O171–Sn181": 96, "Br182–Sn181–O171": 57}, "imaginary_wavenumber_per_cm": 35, "stiff_vibrations_per_cm": [1976], "bonded_neighbours_Å": {"O152": "Sn149 2.06, Sn139 2.09, Sn140 2.09", "O171": "Sn181 1.95, Sn140 2.06", "H180": "Br182 1.48", "Sn181": "O171 1.95, Br185 2.45, Br184 2.46, Br183 2.47", "Br182": "H180 1.48"}, "bader_charges_e": {"O152": -1.31, "O171": -1.23, "H180": 0.26, "Sn181": 1.95, "Br182": -0.26}, "gap_eV": {"r²SCAN+rVV10": 1.72, "HSE06-D3(BJ)": 2.47}, "dipole_e_Å": -0.28}, {"state": "the path's end", "is": "a minimum", "energy_eV": -0.18, "lengths_Å": {"H180–Br182": 1.47, "Sn181–O171": 1.93, "O171–H180": 3.92, "Sn181–O152": 4.68, "Sn181–Br182": 4.75}, "stiff_vibrations_per_cm": [2041], "bonded_neighbours_Å": {"O152": "Sn149 2.04, Sn139 2.07, Sn140 2.10", "O171": "Sn181 1.93, Sn140 1.97", "H180": "Br182 1.47", "Sn181": "O171 1.93, O174 2.21, Br185 2.47, Br184 2.54, Br183 2.60", "Br182": "H180 1.47"}, "bader_charges_e": {"O152": -1.31, "O171": -1.25, "H180": 0.22, "Sn181": 2.09, "Br182": -0.25}, "gap_eV": {"r²SCAN+rVV10": 1.71, "HSE06-D3(BJ)": 2.44}, "dipole_e_Å": -0.48, "other_bonds_since_the_reactants": "O174–Sn181 formed"}, {"state": "the surface after the step", "is": "a minimum", "lengths_Å": {"Sn181–O171": 1.96, "Sn181–O152": 4.57}, "bonded_neighbours_Å": {"O152": "Sn149 2.05, Sn139 2.09, Sn140 2.09", "O171": "Sn181 1.96, Sn140 2.00", "Sn181": "O171 1.96, O174 2.27, Br185 2.48, Br184 2.51, Br183 2.53"}, "bader_charges_e": {"O152": -1.31, "O171": -1.27, "Sn181": 2.06}, "gap_eV": {"r²SCAN+rVV10": 1.45, "HSE06-D3(BJ)": 2.19}, "band_edges_from_the_vacuum_eV": {"r²SCAN+rVV10": {"highest_filled": -7.4, "lowest_empty": -5.95}, "HSE06-D3(BJ)": {"highest_filled": -7.94, "lowest_empty": -5.76}}, "dipole_e_Å": -0.54, "other_bonds_since_the_reactants": "O174–Sn181 formed"}, {"state": "the leaving gas", "is": "a molecule of HBr", "lengths_Å": {"H180–Br182": 1.42}, "stiff_vibrations_per_cm": [2637], "bonded_neighbours_Å": {"H180": "Br182 1.42", "Br182": "H180 1.42"}, "bader_charges_e": {"H180": 0.13, "Br182": -0.13}, "homo_lumo_gap_eV": {"r²SCAN+rVV10": 6.8, "HSE06-D3(BJ)": 7.32}}]}, "structures": {"about": "Positions in Å of the reacting groups and the atoms that hold them, with the vacuum along +z. The slab is periodic in its plane, so two bonded atoms may be printed a cell apart. The minima and saddles are r²SCAN+rVV10's.", "the path's start": "Sn139 11.15 11.98 18.53; Sn140 8.55 10.10 18.53; Sn149 11.77 8.28 18.45; O152 10.61 9.97 18.68; O171 8.22 10.03 20.59; O174 5.71 8.87 20.43; H180 7.31 9.62 20.62; Sn181 8.72 9.82 22.74; Br182 7.31 11.94 22.82; Br183 11.14 9.86 22.18; Br184 9.02 9.83 25.23; Br185 7.80 7.51 22.58", "the saddle": "Sn139 11.15 11.97 18.53; Sn140 8.52 10.13 18.62; Sn149 11.77 8.29 18.43; O152 10.61 9.97 18.71; O171 8.36 10.29 20.68; O174 5.53 8.72 20.47; H180 6.87 10.90 21.52; Sn181 9.10 9.34 22.21; Br182 5.86 11.54 22.39; Br183 11.56 9.48 22.25; Br184 8.63 10.51 24.33; Br185 8.29 7.05 22.49", "the path's end": "Sn139 11.13 11.97 18.52; Sn140 8.53 10.12 18.53; Sn149 11.77 8.28 18.44; O152 10.62 9.96 18.61; O171 8.48 10.23 20.50; O174 6.00 8.50 20.54; H180 7.46 13.07 23.01; Sn181 7.34 9.60 21.92; Br182 6.67 14.24 22.62; Br183 8.63 11.22 23.49; Br184 5.12 10.56 22.72; Br185 7.91 7.46 23.01"}, "notes_on_the_results": {"doubts": ["Another proposed path, which might be lower, came to nothing in DFT. It reacted in another way first."]}, "run_times": ["search for the step's paths with the learned potential PET-MAD and D3(BJ) (185 atoms): 12,431 s on 16 vCPUs (AMD EPYC).", "first guesses at the step's saddles with the learned potential PET-MAD and D3(BJ) (185 atoms): 760 s on 16 vCPUs (AMD EPYC).", "searches for saddles and their ends with a learned potential, and not DFT, 3 runs (185 atoms): 52 to 321 s each on one shared H100.", "turning groups about their bonds, with no energies: 4 s on 4 vCPUs (AMD EPYC).", "relaxations with a learned potential, and not DFT, 2 runs (183 to 185 atoms): 23 to 50 s each on one shared H100.", "checks of the proposed structures with the learned potential PET-MAD and D3(BJ), 2 runs (185 atoms): 68 to 707 s each on 8 vCPUs (AMD EPYC).", "r²SCAN+rVV10 relaxation in our DFT code, with the learned potential PET-MAD choosing the steps, 11 runs (180 to 185 atoms): 51 to 223 s each on 16 vCPUs (AMD EPYC, Intel Xeon).", "r²SCAN+rVV10 single point in our DFT code, with a search for lower electronic states, 14 runs (180 to 185 atoms): 71 to 319 s each on 16 vCPUs (AMD EPYC, AMD EPYC 9755, Intel Xeon).", "r²SCAN+rVV10 relaxation of a molecule in our DFT code, with the learned potential PET-MAD choosing the steps, 2 runs (2 to 5 atoms): 16 to 18 s each on 8 vCPUs (AMD EPYC).", "r²SCAN+rVV10 single point of a molecule in our DFT code, with a search for lower electronic states, 2 runs (2 to 5 atoms): 19 to 23 s each on 8 vCPUs (AMD EPYC).", "r²SCAN+rVV10 search for saddles and their ends in our DFT code, with the learned potential PET-MAD choosing the steps (185 atoms): 10,706 s on 16 vCPUs (Intel Xeon).", "search for the lowest product with the learned potential PET-MAD and D3(BJ) (185 atoms): 617 s on 16 vCPUs (Intel Xeon).", "relaxations with the learned potential PET-MAD and D3(BJ) (183 atoms): 137 s on 16 vCPUs (Intel Xeon).", "rev-vdW-DF2 single point of a molecule in our DFT code, with a search for lower electronic states, 2 runs (2 to 5 atoms): 25 to 47 s each on 8 vCPUs (AMD EPYC, Intel Xeon).", "RPBE single point of a molecule in our DFT code, with a search for lower electronic states, 2 runs (2 to 5 atoms): 10 to 15 s each on 8 vCPUs (AMD EPYC).", "HSE06-D3(BJ) single point of a molecule in our DFT code, with a search for lower electronic states (5 atoms): 36 s on 16 vCPUs (Intel Xeon).", "HSE06-D3(BJ) single point of a molecule in our DFT code, with a search for lower electronic states (2 atoms): 16 s on 8 vCPUs (AMD EPYC).", "rev-vdW-DF2 single point in our DFT code, with a search for lower electronic states (180 atoms): 87 s on 16 vCPUs (AMD EPYC).", "RPBE single point in our DFT code, with a search for lower electronic states (180 atoms): 76 s on 16 vCPUs (AMD EPYC).", "HSE06-D3(BJ) single point in our DFT code, with a search for lower electronic states (180 atoms): 20 s on one H200.", "rev-vdW-DF2 single points on 4 structures in our DFT code, with a search for lower electronic states (185 atoms): 632 s on 16 vCPUs (Intel Xeon).", "RPBE single points on 4 structures in our DFT code, with a search for lower electronic states (185 atoms): 252 s on 16 vCPUs (AMD EPYC).", "HSE06-D3(BJ) single points on 4 structures in our DFT code, with a search for lower electronic states (185 atoms): 105 s on one H100.", "r²SCAN+rVV10 force constants by finite differences in our DFT code, 5 runs (180 to 185 atoms): 425 to 1,857 s each on 16 vCPUs (AMD EPYC, Intel Xeon).", "r²SCAN+rVV10 force constants by finite differences in our DFT code, 2 runs (2 to 5 atoms): 85 to 185 s each on 8 vCPUs (AMD EPYC, Intel Xeon)."]}